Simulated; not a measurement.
{"film": "amorphous In–Ga–Zn oxide (In:Ga:Zn = 10:1:1)", "defect": "an oxygen vacancy", "method": "Plane-wave PAW DFT in VASP 6.6.1, with the potentials In_d, Ga_d_GW, Zn, O and H, at 450 eV, in a periodic amorphous cell of about 72 metal atoms, made self-consistent at the one k-point (¼, ¼, ¼). Each run begins with a rough one in PBEsol, which in a charged cell gives a BRMIX warning, as it starts from neutral atoms. Every run is a single point at a structure that r²SCAN relaxed in our DFT code, in a cell that a learned potential had quenched. A defect's structure is a minimum from a search about one site. It needn't be the lowest there, nor its charge the stable one. The cell has one defect for about 100 O, and a uniform background cancels any charge. Its O are matched to the perfect film's by the least movement, which also names any vacant site, and a distance from the defect is from the nearest of that site and its H. r²SCAN and LAK are meta-GGAs, and HSE06 is a screened hybrid. A quadrupole coupling, as NMR sees it, is C_Q = eQV_zz/h, where V_zz is the largest principal value in size of the electric field gradient at the nucleus, with the atoms at rest and no spin. η is that tensor's asymmetry, from 0 to 1, and near 1 the sign of C_Q means little. Q is 2.85783 for ²H, −25.58 for ¹⁷O, 772 for ¹¹⁵In, 107 for ⁷¹Ga and 122 for ⁶⁷Zn, in mb (Pyykkö, Mol. Phys. 116, 1328, 2018), the last good to 8%. The cores are frozen, so their polarisation is left out. The atoms described are any H, any hydroxyl's O, the nearest metal to any H on metal and, where electrons are trapped, the nearby metal or pair of metals whose spheres gain most s electrons in r²SCAN. Beside an H, those must also match the metals that hold the electrons in our DFT code. If that leaves no O or no metal, the most changed one is added, which is that within 4 Å whose 1s level the defect moves most, up or down. In, Ga and Zn count as bonded to O within 2.65, 2.35 and 2.5 Å, and to H within 2.45, 2.2 and 2.25, and H to O within 1.3.", "film's_making": "The film is modelled by 7 cubic, periodic and stoichiometric cells of 177 atoms, with no surface and no hydrogen of their own. A learned potential cooled each from a melt, at 30 K/ps from 1,900 to 700 K, at no pressure. Most compositions were cooled more slowly, but those like this one then tend to crystallise. 1 more of this film's cells was dropped for beginning to crystallise. r²SCAN relaxed the cells to zero pressure, though a cube keeps a shear stress of about 1 GPa, and aged them: it put a vacancy (neutral, and +2) or a proton at each O, or a hydride beside each metal atom, relaxed, undid that and relaxed again, and kept any form that was over 0.04 eV lower with no O–O or metal–metal bond. A wider search can still find lower ones. A sputtered or ALD film isn't made so, and its structure may differ.", "known_errors": "Against PySCF's r²SCAN with all electrons in 11 small molecules, the gradients at In, Ga and Zn were on average 10 to 12% too small with the usual potentials, and 2 to 4% with semicore ones, which free the next s and p shells. With either they were about 4% too small at O, and 3% too large at H. In four cells of amorphous InGaZnO₄, semicore potentials raised In's by 10%, Ga's by 9% and Zn's by 4%. No value here is corrected for that. In five defects' cells with the usual potentials, a cutoff of 600 eV or four k-points moved an element's in r²SCAN by under 1% on average. No larger cell was tried, and no second code has repeated a film.", "lab_check": "Against seven measured couplings of Zn, Ga and O in crystalline oxides and hydroxides, r²SCAN's median miss was 20%, which misses our bar of 15%, LAK's 20% and HSE06's 18%. r²SCAN's were 20 to 26% too small at three Ga, 43% at the one Zn, and up to 17% too large at three O. With semicore potentials, which we tried afterwards, its median miss was 18%. We found none at In or H, or in a film.", "series": "Quadrupole couplings: oxygen vacancies in amorphous In–Ga–Zn oxide (In:Ga:Zn = 10:1:1)", "cell": {"name": "cell 2, site 141", "atoms_with_no_defect": "In60 Ga6 Zn6 O105", "side_Å": 13.31, "film's_density_g/cm³": 6.57}, "charge": "0", "metals_about_the_vacant_site_in_the_perfect_film": "In3", "atoms_within_4_Å_of_the_defect_or_described_below,_by_their_numbers_in_this_cell,_xyz_in_Å": "the vacant site: 0.00 0.00 0.00; In 8: 0.46 0.03 -1.78; In 15: 1.14 1.80 0.80; In 3: -1.28 -0.72 1.76; O 136: -0.12 1.01 2.29; O 116: 1.77 -1.60 -1.26; O 115: 0.46 -1.85 1.90; O 170: -1.62 0.31 -2.19; O 84: 2.62 0.35 1.41; O 148: -2.97 0.17 0.65; In 50: 1.15 -2.83 0.25; O 97: -1.10 2.97 -0.10; O 137: 0.52 1.90 -2.87; In 9: -3.31 -0.58 -1.38; In 41: -1.78 2.40 -2.07; In 40: 1.89 -0.73 3.04; O 112: 1.73 3.24 -0.61; O 129: 0.56 -0.72 -3.78", "about_this_form": ["In r²SCAN this form's highest filled level lies over the conduction edge or within 0.3 eV of it, so in a larger cell the band may take its electrons."], "nuclei": [{"nucleus": "¹⁷O of atom 136", "is": "the most changed O within 4 Å", "neighbours_(and_how_many_O_each_metal_has)": "Ga at 1.87 Å (4 O), In at 2.11 Å (4 O), In at 2.15 Å (5 O)", "from_the_defect_Å": 2.5, "in_the_perfect_film": "Ga at 1.85 Å (4 O), In at 2.10 Å (6 O), In at 2.18 Å (6 O)", "moved_from_there_Å": 0.21, "in_the_perfect_film_in_r²SCAN": {"C_Q_MHz": 2.61, "η": 0.79}, "C_Q_MHz": {"r²SCAN": 3.6, "LAK": 3.34, "HSE06": 3.8}, "η": {"r²SCAN": 0.56, "LAK": 0.52, "HSE06": 0.54}}, {"nucleus": "¹¹⁵In of atom 8", "is": "a metal with a share of the trapped electrons", "neighbours": "O at 2.14, 2.14, 2.15 and 2.16 Å; nearest metal In at 3.13 Å", "from_the_defect_Å": 1.84, "in_the_perfect_film": "O at 2.03, 2.07, 2.15, 2.16 and 2.19 Å; nearest metal In at 3.08 Å", "moved_from_there_Å": 0.34, "s_electrons_gained_in_r²SCAN": 0.09, "in_the_perfect_film_in_r²SCAN": {"C_Q_MHz": 371, "η": 0.69}, "C_Q_MHz": {"r²SCAN": 229, "LAK": 236, "HSE06": 247}, "η": {"r²SCAN": 0.63, "LAK": 0.59, "HSE06": 0.64}}, {"nucleus": "¹¹⁵In of atom 15", "is": "a metal with a share of the trapped electrons", "neighbours": "O at 2.10, 2.11, 2.16 and 2.29 Å; nearest metal In at 3.20 Å", "from_the_defect_Å": 2.28, "in_the_perfect_film": "O at 2.10, 2.11, 2.18, 2.19, 2.38 and 2.59 Å; nearest metal In at 3.34 Å", "moved_from_there_Å": 0.16, "s_electrons_gained_in_r²SCAN": 0.07, "in_the_perfect_film_in_r²SCAN": {"C_Q_MHz": -244, "η": 0.3}, "C_Q_MHz": {"r²SCAN": -261, "LAK": -253, "HSE06": -271}, "η": {"r²SCAN": 0.23, "LAK": 0.18, "HSE06": 0.2}}], "other_atoms_within_4_Å": {"columns": "the atom (and its neighbours), its distance from the defect in Å, C_Q in MHz in the perfect film in r²SCAN, the same here in r²SCAN, LAK and HSE06, and η here in r²SCAN", "rows": ["In 3 (5 O, was 6 O) 2.29 187 346 340 363 0.28", "O 116 (In3) 2.70 5.02 6.03 5.53 6.43 0.50", "O 115 (In3) 2.70 3.71 4.85 4.46 5.19 0.27", "O 170 (In3, was In3Zn) 2.75 1.42 3.27 3.01 3.55 0.08", "O 84 (In3) 3.00 4.01 4.42 4.05 4.68 0.55", "O 148 (In4) 3.04 3.23 3.49 3.24 3.68 0.64", "In 50 (4 O) 3.06 259 185 184 197 0.39", "O 97 (In3, was In4) 3.17 2.78 2.51 2.37 2.61 0.86", "O 137 (In4) 3.48 -1.44 1.90 1.71 1.97 0.64", "In 9 (5 O) 3.63 -133 -125 -125 -132 0.37", "In 41 (6 O) 3.63 -182 -228 -226 -239 0.62", "In 40 (5 O) 3.65 -125 -127 -125 -135 0.10", "O 112 (In4) 3.72 -2.75 -2.53 2.32 -2.54 0.92", "O 129 (In3) 3.89 5.14 5.45 5.01 5.75 0.44"]}, "run_times": ["r²SCAN ground state, with core levels and field gradients, in VASP, 2 runs (176 to 177 atoms): 630 to 853 s each on 16 vCPUs (Intel Xeon).", "LAK ground state, with core levels and field gradients, in VASP (176 atoms): 1,231 s on 16 vCPUs (AMD EPYC).", "HSE06 ground state, with core levels and field gradients, in VASP (176 atoms): 3,469 s on 16 vCPUs (AMD EPYC)."]}